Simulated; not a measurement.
{"formula": "TaNb6Sb", "space_group": "Amm2", "property": "optical response and colour of a metal", "method": {"name": "r²SCAN", "program": "dft", "known_error": "In our tests on 21 metals, its reflectance near 633 nm missed the measured one by 4 percentage points in the median, but by 19 to 28 in copper, TiN and AuAl₂, and in an earlier test by 38 in VN."}, "notes": ["The spectrum is that of independent particles, without local fields or spin–orbit coupling. The free electrons' damping isn't calculated, but taken as 0.1 eV. The transitions between bands are smeared by 0.1 eV, and their lifetimes, which would smooth peaks and dips, are left out.", "A reflectance is a flat surface's at normal incidence, and the colour is that of its mirror reflection in daylight. They and ε are means over polarisations. The film is free-standing and has that mean ε, and the sunlight is AM1.5G. The sphere is far smaller than the wavelength, and a value for a range is a mean over photon energy.", "The lowest plasmon is taken as the first energy at which ε₁ rises through zero with an ε₂ under 2, or under 5 if that zero is sharp. The strongest peak of energy loss can lie far higher. Over 8 eV ε₁ often grazes zero, so the plasmon can be many eV wide, and another zero could have counted. Its energy hasn't been tested against measurement."], "caution": "The crystal's structure or ground state is in some doubt; see the notes after the results.", "structure": {"cell": {"a": 4.714, "b": 6.622, "c": 9.382}, "sites": [["Ta", "2a", 0, 0, 0], ["Nb", "2a", 0, 0, 0.4847], ["Nb", "2b", 0.5, 0, 0.744], ["Nb", "4d", 0, 0.2302, 0.7424], ["Nb", "4e", 0.5, 0.2502, 0.9937], ["Sb", "2b", 0.5, 0, 0.2438]], "relaxed_in": "r²SCAN", "starting_structure": "a calculated one from the Alexandria database"}, "values": {"unscreened_plasma_energy_of_free_electrons_eV": 3.8, "least_unscreened_plasma_energy_over_polarisations_eV": 3.14, "polarisation_of_plasmon_and_onset": "along b", "lowest_plasmon_eV": 20.86, "interband_onset_eV": null, "reflectance_percent": {"450 nm": 51, "550 nm": 54, "633 nm": 61, "650 nm": 61}, "permittivity_at_633_nm": {"ε1": -4.6, "ε2": 24}, "interband_ε2": {"0.5 eV": 100, "0.75 eV": 68, "1 eV": 58, "1.25 eV": 47, "1.5 eV": 38, "2 eV": 23, "3 eV": 19, "5 eV": 16}, "plasmonic_quality_−ε1/ε2_at_633_nm": 0.19, "colour_CIELAB": {"L*": 79, "a*": 3, "b*": 4, "C*": 5}, "sunlight_absorbed_by_an_opaque_piece_percent": 37, "daylight_through_a_10_nm_film_percent": 21, "width_of_hyperbolic_range_eV": 0.0, "absorption_of_a_small_sphere_in_water_um2_per_um3": {"400 to 700 nm": 12, "700 to 1350 nm": 3.5}, "mean_interband_ε2_from_800_to_2500_nm": 59}, "ground_state": {"method": "r²SCAN", "program": "dft", "energy_above_hull_meV_per_atom": 76, "magnetic_order": "none"}, "notes_on_the_results": {"notes": ["The free electrons' plasma energy is 3.80 eV (3.1 along a, 4.5 along b and 3.6 along c). The plasmon is given for light polarised along b, where the crystal conducts best. That polarisation's ε₁ first rises through zero at 0.79 eV, but with an ε₂ of 67 that is too damped to count as a plasmon. The lowest zero that is sharp, or has little loss, is the plasmon at 20.86 eV.", "For light polarised along b, the ε₂ of the transitions between bands is already over 1 at 0.3 eV, the lowest energy that is looked at, so no onset is given. A clear window, in which it stays under 1 just above the plasmon, is looked for only where the plasmon lies under 5 eV.", "At 633 nm, depending on the polarisation, it reflects 59% along a, 62% along b and 61% along c, a contrast of 3 points.", "The absorption of a small sphere of it in water has no strong, clear peak between 0.5 and 5 eV, but rises to 34 μm² per μm³ by 5 eV. The sphere's plasmon needs ε₁ near −3.5 and a small ε₂.", "From 3.67 eV to 4.32 eV, ε₁ is negative for one polarisation and positive for another, and that is the widest of several such stretches. But to count as hyperbolic it has to be larger in size than ε₂ in both, and no such range is 0.05 eV wide. Within that stretch it comes nearest at 4.04 eV, where ε is −2.3 + 20i along a, 1.5 + 17i along b and −0.47 + 19i along c.", "The remaining notes are on the crystal's structure and ground state.", "The crystal lies 76 meV per atom above another structure of this formula, one built by analogy with a form of TaNb₆Sn, in space group Pm-3."]}, "run_times": {"this_property": ["r²SCAN single point with independent-particle optics (8 atoms, 420 k-points, 210-point k-mesh for the optics, 133 bands, k·p interpolation between the k-points): 4.0 min on 4 vCPUs (Intel Xeon)."]}}